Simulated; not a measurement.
{"formula": "K3FeV2O8", "space_group": "P-3m1", "property": "electric field gradients and quadrupole couplings", "method": {"name": "r²SCAN+U (U = 2.5 eV on Fe and 1 eV on V)", "program": "dft", "known_error": "In our tests on 74 crystals, none a known magnet or with a U, 83 quadrupole couplings lay typically 10% from the measured ones, but small ones can be far off, and in four salts with nearly degenerate d orbitals Fe's Mössbauer splittings were mostly 1.6 to 3 times too large."}, "notes": ["The gradients are for atoms at rest. Vzz is the tensor's principal value of largest size. A coupling is the size of eQVzz/h, for the isotope's tabulated quadrupole moment Q (Stone, IAEA, INDC(NDS)-0833, 2021). A site's number counts its element's sites in the structure's order.", "The gradients are those of the magnetic state, whose order, uneven filling of the orbitals or slight distortion can give a site a gradient or an asymmetry that the structure's symmetry forbids. Where it makes a site's atoms differ, the largest is given. An NQR line leaves out the hyperfine field of that order, which would split it.", "The remaining notes are on the crystal's structure and ground state.", "In our tests on oxides, the gap in r²SCAN with a U missed measured ones by 0.5 eV on average, and was about as often too wide as too narrow.", "r²SCAN+U can choose the wrong magnetic order, or give one to a crystal that really has none."], "caution": "The crystal's structure or ground state is in some doubt; see the notes after the results.", "structure": {"cell": {"a": 5.654, "c": 7.372}, "sites": [["K", "1a", 0, 0, 0], ["K", "2d", "1/3", "2/3", 0.3154], ["Fe", "1b", 0, 0, 0.5], ["V", "2d", "1/3", "2/3", 0.7437], ["O", "2d", "1/3", "2/3", 0.967], ["O", "6i", 0.1671, 0.8329, 0.662]], "relaxed_in": "r²SCAN+U (U = 2.5 eV on Fe and 1 eV on V)", "starting_structure": "a guess, made by putting other elements into another crystal's structure, and relaxing or resizing it with learned potentials"}, "values": {"sites": {"K1": {"Vzz_1e21_V_per_m2": -1.74, "asymmetry": 0.0, "isotope": "39K", "quadrupole_coupling_size_MHz": 2.53, "highest_NQR_line_MHz": 1.27}, "K2": {"Vzz_1e21_V_per_m2": 0.28, "asymmetry": 0.0, "isotope": "39K", "quadrupole_coupling_size_MHz": 0.409, "highest_NQR_line_MHz": 0.205}, "Fe": {"Vzz_1e21_V_per_m2": -0.37, "asymmetry": 0.0}, "V": {"Vzz_1e21_V_per_m2": -2.86, "asymmetry": 0.0, "Vzz_axis": "along c (towards a neighbouring O)", "isotope": "51V", "quadrupole_coupling_size_MHz": 3.59, "highest_NQR_line_MHz": 0.77}, "O1": {"Vzz_1e21_V_per_m2": 0.69, "asymmetry": 0.0, "isotope": "17O", "quadrupole_coupling_size_MHz": 0.429, "highest_NQR_line_MHz": 0.129}, "O2": {"Vzz_1e21_V_per_m2": 4.36, "asymmetry": 0.44, "isotope": "17O", "quadrupole_coupling_size_MHz": 2.7, "highest_NQR_line_MHz": 0.782}}}, "ground_state": {"method": "r²SCAN+U", "program": "dft", "energy_above_hull_meV_per_atom": 0, "magnetic_order": "ferromagnetic", "kind_of_order_is_decided_in_this_method": false}, "notes_on_the_results": {"notes": ["By Löwdin's projections, V's d orbitals hold 3.31 electrons, and dxy + dx²−y² − (dxz + dyz)/2 − dz² is −0.16, with z along the axis of Vzz. These counts move charge from anions to cations, so they compare only between sites with like neighbours, and to about 0.03 electron. A positive imbalance makes Vzz more positive, but uneven p orbitals, which aren't counted, often outweigh it.", "The remaining notes are on the crystal's structure and ground state.", "The magnetic order is undecided, since the lowest states are too close to rank with confidence.", "The gap depends on the order: in r²SCAN+U and on the same k-points, another state, with opposed spins and no net moment, has a gap that is 0.17 eV wider."]}, "run_times": {"this_property": ["r²SCAN+U single point with electric field gradients (14 atoms, 288 k-points, spin-polarised): 17 s on 16 vCPUs (Intel Xeon).", "r²SCAN+U single point (14 atoms, 288 k-points, spin-polarised): 24 s on 16 vCPUs (Intel Xeon).", "Together these used 11 vCPU-minutes."]}}